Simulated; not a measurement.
{"formula": "CuSO4·3H2O", "space_group": "Cc", "property": "band gap", "method": {"name": "HSE06, without phonons or spin–orbit coupling", "program": "dft", "known_error": "In our tests on nine magnetic oxides of copper, HSE06's gap was always wider than the measured one, by 1.4 eV on average."}, "notes": ["The least direct gap is taken within one spin.", "HSE06's band edges were sought on its k-mesh, at points where the ground state's bands lie at or near their edges, and where its own levels pointed to a narrower gap. So a place that symmetry doesn't fix is usually taken from those bands, and is only rough.", "Excitations within a partly filled d shell can absorb light far below this gap.", "Coordinates of k are in the reciprocal axes of the conventional cell.", "The remaining notes are on the crystal's structure and ground state.", "r²SCAN+rVV10 can choose the wrong magnetic order, or give one to a crystal that really has none."], "caution": "The crystal's structure or ground state is in some doubt; see the notes after the results.", "structure": {"cell": {"a": 5.454, "b": 12.974, "c": 7.325, "beta": 96.32}, "sites": [["Cu", "4a", 0, 0.1357, 0], ["H", "4a", 0.0864, 0.1012, 0.3508], ["H", "4a", 0.057, 0.3297, 0.5237], ["H", "4a", 0.1967, 0.3084, 0.7222], ["H", "4a", 0.2415, 0.1959, 0.2884], ["H", "4a", 0.3419, 0.0838, 0.7859], ["H", "4a", 0.3836, 0.0307, 0.9817], ["S", "4a", 0.2411, 0.3873, 0.0818], ["O", "4a", 0.0218, 0.448, 0.116], ["O", "4a", 0.177, 0.3053, 0.9458], ["O", "4a", 0.1747, 0.1284, 0.2504], ["O", "4a", 0.2109, 0.3027, 0.5889], ["O", "4a", 0.3126, 0.093, 0.9153], ["O", "4a", 0.3354, 0.333, 0.2566], ["O", "4a", 0.4331, 0.4553, 0.0205]], "relaxed_in": "r²SCAN+rVV10", "starting_structure": "a calculated one from the Materials Project"}, "values": {"band_gap_eV": 4.35, "gap_type": "indirect", "valence_top_at": "zone-boundary point k = (0, 1, 0)", "conduction_bottom_at": "near k = (0.17, 0, −0.47)", "least_direct_gap_eV": 4.41, "least_direct_gap_at": "near k = (0.12, 1, −0.34)", "sizes_of_the_largest_moments_within_atomic_spheres_μB": {"Cu": 0.8}}, "ground_state": {"method": "r²SCAN+rVV10", "program": "dft", "energy_above_hull_meV_per_atom": 0, "band_gap_eV": 1.52, "magnetic_order": "ferromagnetic", "kind_of_order_is_decided_in_this_method": false}, "notes_on_the_results": {"notes": ["Both edges belong to the minority spin.", "The remaining notes are on the crystal's structure and ground state.", "The magnetic order is undecided, since the lowest states are too close to rank with confidence.", "The gap depends on the order: in r²SCAN+rVV10 and on the same k-points, another state, with opposed spins and no net moment, has a gap that is 0.16 eV wider."]}, "run_times": {"this_property": ["HSE06 single point with band energies (30 atoms, 36 k-points, bands at 6 k-points, spin-polarised): 2.5 min on 16 vCPUs (Intel Xeon)."]}}